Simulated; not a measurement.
{"formula": "Li2ZrF6", "space_group": "P-31m", "property": "surface energy and band edges", "of": {"face": "(1 0 -1 1)", "termination": "F, with F at 1.04 Å beneath it as cut"}, "method": {"name": "r²SCAN on a slab, with HSE06 for the band edges that are marked so", "program": "dft", "known_error": "In our tests on ten faces, ionisation energies were on average 0.4 eV off in HSE06 and 0.8 in r²SCAN, and up to 1.1 and 1.7 too low (MgO), and seven faces' affinities 0.3 and 0.4 eV off on average, and up to 0.9 and 1.2; the surface energy is untested."}, "notes": ["The band edges are the crystal's own, and leave out the face's states in the gap.", "The cut isn't flat, but goes round some atoms.", "The cut breaks 19.2 Li–F (2.01 Å) bonds per nm², for the two new faces together.", "The slab is bare and stoichiometric. A learned potential (PET-OMat) chose its cut and starting positions, from which r²SCAN relaxed it, with its middle held. A reconstruction may have been missed.", "The remaining notes are on the crystal's structure and ground state.", "The gap of a halide in r²SCAN is typically 25 to 35% too narrow, by our tests."], "caution": "Some of these results are doubtful; see the notes after them.", "structure": {"cell": {"a": 4.951, "c": 4.642}, "sites": [["Li", "2c", "1/3", "2/3", 0], ["Zr", "1b", 0, 0, 0.5], ["F", "6k", 0.3304, 0, 0.2431]], "relaxed_in": "r²SCAN", "starting_structure": "a measured one from the Crystallography Open Database", "slab": {"atoms": 54, "thickness_A": 18.9, "surface_cell": {"a": 4.95, "b": 6.79, "gamma": 68.6}}}, "values": {"surface_energy_J_per_m2": 0.46, "ionisation_energy_eV": 10.61, "electron_affinity_eV": 3.12, "ionisation_energy_hse06_eV": 11.78, "electron_affinity_hse06_eV": 2.74, "gap_at_face_eV": 7.06, "filled_surface_states_above_valence_top_eV": 0.44, "tensile_surface_stress_averaged_over_directions_N_per_m": 0.4, "outer_atoms_move_out_from_slab_middle_A": {"F": -0.01}}, "ground_state": {"method": "r²SCAN", "program": "dft", "energy_above_hull_meV_per_atom": 0, "magnetic_order": "none"}, "notes_on_the_results": {"notes": ["The gap is wider than any in our tests, so the band edges may be off by more than in those."]}, "run_times": {"this_property": ["The learned potential PET-OMat, first guess at the structure, which DFT may not use (9 atoms): 10 s on 4 vCPUs (AMD EPYC).", "The learned potential PET-OMat, screening and relaxations of candidate slabs, 3 runs (at most 128 atoms): from 54 s (1 face) to 6.9 min (12 faces) on 16 vCPUs (AMD EPYC), summing to 9.2 min.", "r²SCAN relaxation in a fixed cell, 3 runs (cell with vacuum): from 16 s (27 atoms, 16 k-points, 4 steps) to 35 s (36 atoms, 12 k-points, 6 steps) on 4 vCPUs, summing to 67 s.", "r²SCAN single point, 5 runs: from 3 s (9 atoms, 150 k-points) to 12 s (27 atoms, 25 k-points, cell with vacuum) on 4 vCPUs (AMD EPYC 9R45), summing to 31 s.", "r²SCAN single point (36 atoms, 15 k-points, cell with vacuum): 6 s on 16 vCPUs (AMD EPYC).", "r²SCAN relaxation in a fixed cell, 3 runs (cell with vacuum): from 14 s (45 atoms, 16 k-points, 2 steps) to 28 s (54 atoms, 12 k-points, 5 steps) on 16 vCPUs (Intel Xeon), summing to 61 s.", "r²SCAN single point, 3 runs (cell with vacuum): from 11 s (45 atoms, 25 k-points) to 21 s (54 atoms, 15 k-points) on 16 vCPUs (Intel Xeon), summing to 52 s.", "r²SCAN single point, 3 runs (cell with vacuum): from 9 s (27 atoms, 9 k-points) to 27 s (36 atoms, 6 k-points) on 4 vCPUs (Intel Xeon), summing to 51 s.", "r²SCAN single point with band energies, 3 runs (cell with vacuum): from 15 s (45 atoms, 25 k-points, bands at 14 k-points) to 55 s (54 atoms, 15 k-points, bands at 29 k-points) on 16 vCPUs (Intel Xeon), summing to 2.1 min.", "r²SCAN single point with band energies, 2 runs (9 atoms, bands at 1 k-point): 4 s (4×4×4 k-mesh) and 4 s (81 k-points) on 4 vCPUs (Intel Xeon).", "HSE06 single point with band energies (9 atoms, 4×4×4 k-mesh, bands at 3 k-points): 6 s on 16 vCPUs (Intel Xeon 6975P-C).", "HSE06 single point, 3 runs (cell with vacuum): from 16 s (27 atoms, 9 k-points) to 46 s (36 atoms, 6 k-points) on 16 vCPUs (Intel Xeon), summing to 83 s.", "Together these used 4.1 vCPU-hours.", "These runs were for 3 cuts of its faces together."]}}